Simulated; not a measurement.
{"formula": "TiAl3", "space_group": "I4/mmm", "property": "cell", "units": {"volume": "Å³ per atom", "a": "Å", "c": "Å"}, "notes": ["A calculated cell leaves out zero-point and thermal expansion, unless its method names them.", "The starting structure is a calculated one from the Materials Project, with 4 atoms in the primitive cell.", "A method without structure_from relaxed the crystal itself. Its time sums all of its runs on this crystal, with any search of magnetic orders. A method with structure_from starts from that ground state, whose runs its time leaves out, and so does one with relaxed_again_from, which then relaxes the crystal by its own method. Runs on elements and free atoms, which many crystals share, are mostly left out too. Machines differ, so like runs' times can differ severalfold. K-points are counted before symmetry."], "calculated": {"learned potentials": [{"method": "MACE-MPA-0 (a learned potential that was trained on PBE), at its own relaxed structure and not DFT's", "program": "UPET 0.3.1; MACE 0.3.16; ASE 3.30", "calculation": "a look by learned potentials", "values": {"volume": 15.57}, "vCPU_hours": 0.49, "longest_run": "The learned potentials MACE-MPA-0, PET-MAD, PET-OMat and PET-OMATPES, relaxation in each (16 atoms): 48 s on 4 vCPUs (Intel Xeon)", "time_is_shared_with": ["PET-MAD", "PET-OMATPES", "PET-OMat"]}, {"method": "PET-MAD (a learned potential that was trained on r²SCAN), at its own relaxed structure and not DFT's", "program": "UPET 0.3.1; MACE 0.3.16; ASE 3.30", "calculation": "a look by learned potentials", "values": {"volume": 15.64}, "vCPU_hours": 0.49, "longest_run": "The learned potentials MACE-MPA-0, PET-MAD, PET-OMat and PET-OMATPES, relaxation in each (16 atoms): 48 s on 4 vCPUs (Intel Xeon)", "time_is_shared_with": ["PET-OMATPES", "PET-OMat", "MACE-MPA-0"]}, {"method": "PET-OMat (a learned potential that was trained on PBE), at its own relaxed structure and not DFT's", "program": "UPET 0.3.1; MACE 0.3.16; ASE 3.30", "calculation": "a look by learned potentials", "values": {"volume": 15.84}, "vCPU_hours": 0.49, "longest_run": "The learned potentials MACE-MPA-0, PET-MAD, PET-OMat and PET-OMATPES, relaxation in each (16 atoms): 48 s on 4 vCPUs (Intel Xeon)", "time_is_shared_with": ["PET-MAD", "PET-OMATPES", "MACE-MPA-0"]}, {"method": "PET-OMATPES (a learned potential that was trained on r²SCAN), at its own relaxed structure and not DFT's", "program": "UPET 0.3.1; MACE 0.3.16; ASE 3.30", "calculation": "a look by learned potentials", "values": {"volume": 15.65}, "vCPU_hours": 0.49, "longest_run": "The learned potentials MACE-MPA-0, PET-MAD, PET-OMat and PET-OMATPES, relaxation in each (16 atoms): 48 s on 4 vCPUs (Intel Xeon)", "time_is_shared_with": ["PET-MAD", "PET-OMat", "MACE-MPA-0"]}], "the local density approximation": [{"method": "LDA", "program": "our DFT code", "values": {"volume": 15.15, "a": 3.779, "c": 8.484}, "vCPU_hours": 0.066, "longest_run": "Our DFT code, LDA single point (8 atoms, 300 k-points, spin-polarised, light settings): 6 s on 4 vCPUs (AMD EPYC)"}], "GGAs": [{"method": "AM05", "program": "VASP 6.6.1", "values": {"volume": 15.55, "a": 3.815, "c": 8.546}}, {"method": "BLYP", "program": "our DFT code", "values": {"volume": 16.44, "a": 3.878, "c": 8.743}, "vCPU_hours": 0.052, "longest_run": "Our DFT code, BLYP relaxation (4 atoms, 3,200 k-points, 5 steps): 9 s on 4 vCPUs (AMD EPYC)"}, {"method": "PBE", "program": "VASP 6.6.1", "values": {"volume": 15.93, "a": 3.845, "c": 8.623}}, {"method": "PBE", "program": "our DFT code", "values": {"volume": 15.93, "a": 3.846, "c": 8.62}, "vCPU_hours": 0.05, "longest_run": "Our DFT code, PBE relaxation (4 atoms, 3,456 k-points, 4 steps): 9 s on 4 vCPUs (AMD EPYC)"}, {"method": "PBEsol", "program": "our DFT code", "values": {"volume": 15.57, "a": 3.816, "c": 8.553}, "vCPU_hours": 0.061, "longest_run": "Our DFT code, PBEsol relaxation (4 atoms, 3,888 k-points, 4 steps): 5 s on 16 vCPUs (AMD EPYC)"}, {"method": "PBEsol", "program": "VASP 6.6.1", "values": {"volume": 15.58, "a": 3.817, "c": 8.556}}, {"method": "revPBE", "program": "our DFT code", "values": {"volume": 16.2, "a": 3.867, "c": 8.663}, "vCPU_hours": 0.052, "longest_run": "Our DFT code, revPBE relaxation (4 atoms, 3,456 k-points, 4 steps): 9 s on 4 vCPUs (AMD EPYC)"}, {"method": "RPBE", "program": "our DFT code", "values": {"volume": 16.28, "a": 3.874, "c": 8.679}, "vCPU_hours": 0.053, "longest_run": "Our DFT code, RPBE relaxation (4 atoms, 3,200 k-points, 5 steps): 10 s on 4 vCPUs (AMD EPYC)"}], "GGAs with dispersion forces": [{"method": "BEEF-vdW", "program": "VASP 6.6.1", "values": {"volume": 15.84, "a": 3.839, "c": 8.599}}, {"method": "optB86b-vdW", "program": "VASP 6.6.1", "values": {"volume": 15.77, "a": 3.831, "c": 8.595}}, {"method": "optB88-vdW", "program": "VASP 6.6.1", "values": {"volume": 15.91, "a": 3.84, "c": 8.631}}, {"method": "PBE+D3", "program": "our DFT code", "values": {"volume": 15.29, "a": 3.795, "c": 8.496}, "vCPU_hours": 0.066, "longest_run": "Our DFT code, PBE+D3 single point (8 atoms, 300 k-points, spin-polarised, light settings): 6 s on 4 vCPUs (AMD EPYC)"}, {"method": "rev-vdW-DF2", "program": "VASP 6.6.1", "values": {"volume": 15.78, "a": 3.831, "c": 8.601}}, {"method": "revPBE+D3", "program": "our DFT code", "values": {"volume": 14.97, "a": 3.77, "c": 8.426}, "vCPU_hours": 0.07, "longest_run": "Our DFT code, revPBE+D3 relaxation (4 atoms, 3,888 k-points, 5 steps): 6 s on 16 vCPUs (AMD EPYC)"}, {"method": "rVV10", "program": "VASP 6.6.1", "values": {"volume": 15.86, "a": 3.838, "c": 8.611}}, {"method": "vdW-DF-cx", "program": "VASP 6.6.1", "values": {"volume": 15.71, "a": 3.828, "c": 8.58}}, {"method": "vdW-DF2", "program": "VASP 6.6.1", "values": {"volume": 16.32, "a": 3.871, "c": 8.711}}, {"method": "vdW-DF3-opt2", "program": "VASP 6.6.1", "values": {"volume": 15.72, "a": 3.826, "c": 8.591}}], "meta-GGAs": [{"method": "LAK", "program": "VASP 6.6.1", "values": {"volume": 15.8, "a": 3.837, "c": 8.588}}, {"method": "MS2", "program": "VASP 6.6.1", "values": {"volume": 15.67, "a": 3.823, "c": 8.577}}, {"method": "OFR2", "program": "VASP 6.6.1", "values": {"volume": 15.52, "a": 3.814, "c": 8.533}}, {"method": "revTPSS", "program": "VASP 6.6.1", "values": {"volume": 15.6, "a": 3.82, "c": 8.557}}, {"method": "r²SCAN", "program": "our DFT code", "values": {"volume": 15.65, "a": 3.824, "c": 8.562}, "vCPU_hours": 0.069, "longest_run": "Our DFT code, r²SCAN relaxation (4 atoms, 3,456 k-points, 5 steps): 12 s on 4 vCPUs (AMD EPYC 9R45)"}, {"method": "r²SCAN", "program": "VASP 6.6.1", "values": {"volume": 15.62, "a": 3.821, "c": 8.559}}, {"method": "r²SCAN", "program": "ABINIT 10.8.3", "values": {"volume": 15.7, "a": 3.826, "c": 8.58}}, {"method": "r²SCAN+D3", "program": "our DFT code", "values": {"volume": 15.37, "a": 3.801, "c": 8.508}, "vCPU_hours": 0.08, "longest_run": "Our DFT code, r²SCAN+D3 relaxation (4 atoms, 3,888 k-points, 5 steps): 7 s on 16 vCPUs (AMD EPYC)"}, {"method": "r²SCAN+D4", "program": "our DFT code", "values": {"volume": 15.51, "a": 3.813, "c": 8.535}, "vCPU_hours": 0.074, "longest_run": "Our DFT code, r²SCAN+D4 single point (8 atoms, 256 k-points, spin-polarised, light settings): 7 s on 4 vCPUs (AMD EPYC)"}, {"method": "r²SCAN+rVV10", "program": "our DFT code", "values": {"volume": 15.58, "a": 3.819, "c": 8.549}, "vCPU_hours": 0.083, "longest_run": "Our DFT code, r²SCAN+rVV10 single point (8 atoms, 256 k-points, spin-polarised, light settings): 7 s on 4 vCPUs (AMD EPYC)"}, {"method": "r²SCAN-L", "program": "VASP 6.6.1", "values": {"volume": 15.49, "a": 3.812, "c": 8.526}}, {"method": "SCAN", "program": "VASP 6.6.1", "values": {"volume": 15.61, "a": 3.819, "c": 8.562}}], "hybrid functionals": [{"method": "B3LYP", "program": "our DFT code", "values": {"volume": 15.96, "a": 3.834, "c": 8.686}, "vCPU_hours": 1.8, "longest_run": "Our DFT code, B3LYP single point (4 atoms, 432 k-points, spin-polarised): 3.2 min on 16 vCPUs (AMD EPYC)"}, {"method": "HSE06", "program": "our DFT code", "values": {"volume": 15.66, "a": 3.817, "c": 8.597}, "vCPU_hours": 1.7, "longest_run": "Our DFT code, HSE06 relaxation (4 atoms, 432 k-points, 4 steps): 3.8 min on 16 vCPUs (Intel Xeon)"}, {"method": "HSE06", "program": "VASP 6.6.1", "values": {"volume": 15.63, "a": 3.81, "c": 8.616}}, {"method": "HSE06+D3", "program": "our DFT code", "values": {"volume": 14.87, "a": 3.754, "c": 8.442}, "vCPU_hours": 0.98, "longest_run": "Our DFT code, HSE06+D3 relaxation (4 atoms, 432 k-points, 5 steps): 70 s on 16 vCPUs (AMD EPYC)"}, {"method": "HSEsol", "program": "our DFT code", "values": {"volume": 15.4, "a": 3.795, "c": 8.551}, "vCPU_hours": 0.87, "longest_run": "Our DFT code, HSEsol single point (4 atoms, 432 k-points, spin-polarised): 70 s on 16 vCPUs (AMD EPYC)"}, {"method": "PBE0", "program": "our DFT code", "values": {"volume": 15.61, "a": 3.81, "c": 8.603}, "vCPU_hours": 1.7, "longest_run": "Our DFT code, PBE0 single point (4 atoms, 432 k-points, spin-polarised): 2.6 min on 16 vCPUs (AMD EPYC)"}, {"method": "r²SCAN0", "program": "our DFT code", "values": {"volume": 15.46, "a": 3.798, "c": 8.573}, "vCPU_hours": 1.2, "longest_run": "Our DFT code, r²SCAN0 single point (4 atoms, 432 k-points, spin-polarised): 88 s on 16 vCPUs (AMD EPYC)"}, {"method": "r²SCANh", "program": "our DFT code", "values": {"volume": 15.56, "a": 3.812, "c": 8.57}, "vCPU_hours": 0.99, "longest_run": "Our DFT code, r²SCANh single point (4 atoms, 432 k-points, spin-polarised): 83 s on 16 vCPUs (AMD EPYC)"}]}}